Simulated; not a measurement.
{"formula": "LaCo4Cu", "space_group": "P-6m2", "property": "Bader charges", "method": {"name": "r²SCAN, with Bader's analysis of the density", "program": "our DFT code", "known_error": "In our tests on over 100 crystals, our DFT code's and VASP's mean charges of an element differed by 0.01 e in the median, and by about 0.3 e at most, in perchlorates, where our DFT code's match a calculation with all the electrons."}, "notes": ["A Bader charge is not an oxidation state: in a salt it's usually smaller, and in an alloy it also counts how the atoms share the space.", "Our own script averages the atoms' charges, and gives any maximum of the density on a bond between two like atoms of a non-metal or metalloid to those atoms.", "Electrons between the atoms, as in an electride, count as an atom's unless the density has a maximum there.", "The remaining notes are on the crystal's structure and ground state.", "r²SCAN puts the magnetic metals Cr, Fe and Co too low in energy beside many of their compounds, so one that has been made can seem unstable, most of all where that element is among its competing phases.", "r²SCAN can give a metal moments that are too large, or that the real one lacks, and can choose the wrong order."], "caution": "The crystal's structure or ground state is in some doubt; see the notes after the results.", "values": {"mean_charges_e": {"La": 1.41, "Co": -0.27, "Cu": -0.34}, "mean_basin_volumes_Å3": {"La": 19.5, "Co": 13.8, "Cu": 12.9}}, "structure": {"cell": {"a": 5.031, "c": 3.998}, "sites": [["La", "1a", 0, 0, 0], ["Co", "1c", "1/3", "2/3", 0], ["Co", "3k", 0.4992, 0.5008, 0.5], ["Cu", "1e", "2/3", "1/3", 0]], "relaxed_in": "r²SCAN", "starting_structure": "a guess, made by putting other elements into another crystal's structure, and relaxing or resizing it with learned potentials"}, "ground_state": {"method": "r²SCAN", "program": "our DFT code", "energy_above_hull_meV_per_atom": 121, "magnetic_order": "ferromagnetic"}, "notes_on_the_results": {"notes": ["The remaining notes are on the crystal's structure and ground state.", "The search of magnetic orders also led to another form, with space group Amm2 and 14.86 Å³ per atom, which is 8 meV per atom lower, and which the energy above the hull doesn't count."]}, "run_times": {"this_property": ["Our DFT code, r²SCAN single point with Bader charges (6 atoms, 1,400 k-points, spin-polarised): 2.3 min on 4 vCPUs (AMD EPYC)."]}}